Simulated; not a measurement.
{"formula": "C10H10CuN6O6", "space_group": "P-1", "property": "Bader charges", "method": {"name": "r²SCAN+rVV10, with Bader's analysis of the density", "program": "our DFT code", "known_error": "In our tests on over 100 crystals, our DFT code's and VASP's mean charges of an element differed by 0.01 e in the median, and by about 0.3 e at most, in perchlorates, where our DFT code's match a calculation with all the electrons."}, "notes": ["Sites are numbered by element in the order of the structure's list, and are given only where an element's atoms differ by 0.05 e or more.", "A Bader charge is not an oxidation state: in a salt it's usually smaller, and in an alloy it also counts how the atoms share the space.", "Our own script averages the atoms' charges, and gives any maximum of the density on a bond between two like atoms of a non-metal or metalloid to those atoms.", "The remaining notes are on the crystal's structure and ground state.", "Without a U, the gap in r²SCAN+rVV10 of a compound with moments on an open d shell can be several times too narrow.", "r²SCAN+rVV10 can choose the wrong magnetic order, or give one to a crystal that really has none."], "caution": "The crystal's structure or ground state is in some doubt; see the notes after the results.", "structure": {"cell": {"a": 5.801, "b": 7.088, "c": 9.143, "alpha": 82.81, "beta": 82.81, "gamma": 68.45}, "sites": [["Cu", "1a", 0, 0, 0], ["C", "2i", 0.0056, 0.4301, 0.5678], ["C", "2i", 0.1259, 0.3032, 0.8078], ["C", "2i", 0.1132, 0.824, 0.3067], ["C", "2i", 0.1365, 0.4336, 0.6839], ["C", "2i", 0.2413, 0.9715, 0.304], ["O", "2i", 0.1574, 0.7496, 0.8936], ["O", "2i", 0.4584, 0.8267, 0.9566], ["O", "2i", 0.4597, 0.4386, 0.1657], ["N", "2i", -0.0038, 0.8256, 0.1873], ["N", "2i", 0.1169, 0.6982, 0.4273], ["N", "2i", 0.3942, 0.7094, 0.8944], ["H", "2i", 0.1039, 0.1215, 0.3256], ["H", "2i", 0.2171, 0.2998, 0.9053], ["H", "2i", 0.2391, 0.5341, 0.6796], ["H", "2i", 0.3396, 0.9876, 0.1963], ["H", "2i", 0.37, 0.9222, 0.3901]], "relaxed_in": "r²SCAN+rVV10", "starting_structure": "a measured one from the Crystallography Open Database"}, "values": {"mean_charges_e": {"Cu": 1.17, "C": 0.45, "O": -0.55, "N": -0.57, "H": 0.1}, "charges_of_unlike_sites_e": {"C1": 0.57, "C2": 0.53, "C3": 1.16, "C4": 0.02, "C5": -0.03, "O1": -0.59, "O2": -0.55, "O3": -0.5, "N1": -1.31, "N2": -1.28, "N3": 0.89, "H1": 0.08, "H2": 0.15, "H3": 0.15, "H4": 0.09, "H5": 0.04}, "mean_basin_volumes_Å3": {"Cu": 10.4, "C": 9.3, "O": 15.1, "N": 11.4, "H": 5.9}}, "ground_state": {"method": "r²SCAN+rVV10", "program": "our DFT code", "energy_above_hull_meV_per_atom": 442, "magnetic_order": "ferromagnetic", "kind_of_order_is_decided_in_this_method": false}, "notes_on_the_results": {"notes": ["The basins leave out 7% of the cell, where the density is under 0.001 electrons per bohr³.", "The remaining notes are on the crystal's structure and ground state.", "Its volume ends 11% smaller than in the measured structure from which it began. The calculation leaves out thermal and zero-point expansion.", "The magnetic order is undecided, since the lowest states are too close to rank with confidence."]}, "run_times": {"this_property": ["Our DFT code, r²SCAN+rVV10 single point with Bader charges (33 atoms, 144 k-points, spin-polarised): 58 s on 16 vCPUs (AMD EPYC)."]}}